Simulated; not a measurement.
{"formula": "MnHf4N5", "space_group": "I4/m", "property": "magnetic moments under pressure", "method": {"name": "r²SCAN, from cells of slightly less and more volume with the shape and atoms relaxed, at 0 K", "program": "dft", "known_error": "In our tests of r²SCAN on three strongly magnetic metals, the net moment's fall with pressure was within 12% of the measured one in two of them, but three times too small in YFe₂, and in 29 crystals whose d ln m/d ln V was 1 or more, another meta-GGA found no magnetic order in half, and typically differed by a factor of two in the rest."}, "notes": ["The values leave out spin–orbit coupling.", "The remaining notes are on the crystal's structure and ground state.", "r²SCAN can give a metal moments that are too large, or that the real one lacks, and can choose the wrong order."], "caution": "The crystal's structure or ground state is in some doubt; see the notes after the results.", "values": {"log_moment_slope_with_log_volume": 0.29, "hydrostatic_bulk_modulus_GPa": 258}, "structure": {"cell": {"a": 7.14, "c": 4.492}, "sites": [["Mn", "2a", 0, 0, 0], ["Hf", "8h", 0.2016, 0.3932, 0], ["N", "2b", 0, 0, 0.5], ["N", "8h", 0.0991, 0.6943, 0]], "relaxed_in": "r²SCAN", "starting_structure": "a calculated one from the Alexandria database"}, "ground_state": {"method": "r²SCAN", "program": "dft", "energy_above_hull_meV_per_atom": 21, "magnetic_order": "antiferromagnetic"}, "notes_on_the_results": {"notes": ["With 2% less and more volume (steps of 0.02 in ln V), and the shape and atoms relaxed, in the same magnetic order, the pressure changes by +5.38 and −4.95 GPa, which is a bulk modulus of 258 GPa. Each 1% of volume changes a by 0.34% and c by 0.31%.", "The integral of the spin density's size, which is 0.48 μB per atom, changes by −0.59% when squeezed and by +0.56% when stretched, so d ln m/d ln V is 0.29.", "The remaining notes are on the crystal's structure and ground state.", "The ground state's bands, in r²SCAN, touch or overlap only slightly, and that functional can close a real gap."]}, "run_times": {"this_property": ["r²SCAN relaxation in a fixed cell, 5 runs (40 atoms, 192 k-points, spin-polarised): from 46 s (2 steps) to 2.8 min (3 steps) on 16 vCPUs, summing to 9.8 min."]}}